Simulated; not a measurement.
{"formula": "CuInI2Br2", "space_group": "P1", "property": "relaxed structure and formation energy", "method": {"name": "r²SCAN+rVV10", "program": "dft"}, "notes": ["A learned potential took the relaxation's first steps, and DFT finished it. No distortion of lower symmetry was looked for, except any that an order of spins or orbitals brings, so the crystal may be unstable against one.", "The values with spin–orbit coupling rest on a further run, with no atom moved. All the others leave it out.", "The hull is built from a list of measured and predicted phases of these elements, in the same method. Most of those were relaxed by a learned potential and then loosely by DFT, which in a few left the potential's cell as it was.", "In our tests the cohesive energies of 22 transition metals missed by 0.4 eV per atom on average, and a compound carries its elements' errors in proportion.", "A label such as I1 counts that element's sites, in the structure's order.", "The formation energy is relative to fcc Cu, fcc In, solid I₂ and solid Br₂.", "Our list of phases has no other structure of this formula, so none was compared.", "r²SCAN binds monovalent Cu in halides too weakly against divalent Cu and the metal, by 0.3 to 0.5 eV for each Cu atom in our tests against measurement. So it makes the real CuCl, CuBr and CuI unstable, and halides with less Cu too stable.", "r²SCAN+rVV10 puts Cu's and Ag's filled d levels too high, so such a compound's gap is typically 1 to 2 eV too narrow, and can close."], "structure": {"cell": {"a": 5.871, "b": 5.887, "c": 7.056, "alpha": 113.58, "beta": 113.08, "gamma": 90.26}, "sites": [["Cu", "1a", 0, 0, 0], ["In", "1a", 0.7554, 0.2379, 0.4997], ["I", "1a", 0.1553, 0.6346, 0.7613], ["I", "1a", 0.363, 0.3848, 0.2356], ["Br", "1a", 0.6305, 0.1104, 0.7576], ["Br", "1a", 0.877, 0.8633, 0.2388]], "relaxed_in": "r²SCAN+rVV10", "before_relaxation": {"source": "a calculated one from the Open Quantum Materials Database", "space_group": "P1", "cell": {"a": 6.272, "b": 6.286, "c": 7.136, "alpha": 114.64, "beta": 114.05, "gamma": 90.39}, "sites": [["Cu", "1a", 0, 0, 0], ["In", "1a", 0.7526, 0.2405, 0.4999], ["I", "1a", 0.1335, 0.6324, 0.7681], ["I", "1a", 0.3606, 0.3601, 0.2305], ["Br", "1a", 0.6514, 0.1172, 0.7635], ["Br", "1a", 0.8687, 0.883, 0.2362]]}}, "values": {"formation_energy_eV_per_atom": -0.606, "energy_above_hull_meV_per_atom": 43, "cohesive_energy_eV_per_atom": 2.71, "band_gap_eV": 1.51, "gap_is_direct": true, "least_direct_gap_eV": 1.51, "density_g_per_cm3": 4.87, "volume_Å3_per_atom": 33.64, "magnetic_order": "none", "formation_energy_with_spin_orbit_eV_per_atom": -0.598, "band_gap_with_spin_orbit_eV": 1.44, "least_direct_gap_with_spin_orbit_eV": 1.44, "dimensions_of_bonding": 3, "is_polar": true, "nearest_neighbours_Å": {"Cu–Br": 2.46, "In–Br": 2.56, "Cu–I": 2.57}, "neighbours": {"Cu": "2 Br at 2.46 Å and 2 I at 2.57 Å [CuBr₂I₂ tetrahedron]", "In": "2 Br at 2.56 Å and 2 I at 2.73 Å [InBr₂I₂ tetrahedron]", "I1": "1 Cu at 2.57 Å and 1 In at 2.73 Å (Cu–I–In 106°)", "I2": "1 Cu at 2.57 Å and 1 In at 2.73 Å (Cu–I–In 105°)", "Br1": "1 Cu at 2.46 Å and 1 In at 2.56 Å (Cu–Br–In 108°)", "Br2": "1 Cu at 2.46 Å and 1 In at 2.56 Å (Cu–Br–In 108°)"}, "lowest_mixture_of_other_formulas": [{"formula": "InBr3", "space_group": "C2/m", "share_of_atoms": 0.444, "formation_energy_eV_per_atom": -1.007, "structure_is_from": "the Materials Project"}, {"formula": "CuInI4", "space_group": "I-4", "share_of_atoms": 0.333, "formation_energy_eV_per_atom": -0.475, "structure_is_by_analogy": true}, {"formula": "Cu4I5", "space_group": "I-4", "share_of_atoms": 0.2, "formation_energy_eV_per_atom": -0.215, "structure_is_from": "OQMD"}, {"formula": "Cu", "share_of_atoms": 0.022}], "energy_above_that_mixture_meV_per_atom": 43}, "notes_on_the_results": {"notes": ["Through its 2 I and 2 Br, Cu shares corners with 4 In. Through its 2 I and 2 Br, In shares corners with 4 Cu.", "No moments survive from a start with parallel spins.", "The band gap is direct, at Γ."], "on_the_method": {"known_error": "On compounds with a large volume per atom in our tests, it missed measured formation enthalpies by 0.06 eV per atom and volumes by 1.7% on average. Its competing phases and elements may have used any of our builds. Put on one zero, their energies agreed within 0.13 meV per atom in nine of ten, but about one magnetic run in fifty ended in another state."}}, "run_times": {"relaxation_and_ground_state": ["The learned potential PET-MAD, first guess at the structure, which DFT may not use (6 atoms): 10 s on 4 vCPUs (AMD EPYC).", "r²SCAN+rVV10 single point, 2 runs (6 atoms): 14 s (36 k-points) and 22 s (48 k-points, spin-polarised) on 4 vCPUs (Intel Xeon).", "r²SCAN+rVV10 single point (6 atoms, 240 k-points): 26 s on 16 vCPUs (Intel Xeon).", "r²SCAN+rVV10 relaxation (6 atoms, 48 k-points, 7 steps): 11 s on 16 vCPUs (Intel Xeon).", "r²SCAN+rVV10 single point with band energies (6 atoms, 4×4×4 k-mesh, bands at 196 k-points): 7 s on 16 vCPUs (AMD EPYC).", "r²SCAN+rVV10 single point with band energies (6 atoms, 4×4×4 k-mesh, bands at 7 k-points): 16 s on 4 vCPUs (Intel Xeon).", "r²SCAN+rVV10+SOC single point with band energies (6 atoms, 36 k-points, bands at 11 k-points): 5 s on 16 vCPUs (AMD EPYC).", "Together these used 17 vCPU-minutes."]}}